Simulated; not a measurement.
{"formula": "SiC", "space_group": "F-43m", "property": "point defect", "of": {"defect": "interstitial Cu"}, "method": {"name": "DD-RSH-CAM supercell at one k-point, with the atoms relaxed from where r²SCAN left them after a search in PBEsol, and corrected for its size, with r²SCAN's changes of energy in a larger supercell of 144 atoms", "program": "VASP 6.6.1, with our DFT code for the band gap and the permittivities, and pydefect 0.10.1 for the correction", "known_error": "Only four levels of V to Ni in semiconductors were checked, which were 0.5 eV from measured ones on average and up to 1.2; those tests had no larger supercell and no relaxation in the hybrid. This method failed a later check on impurities of many sorts, though it would have passed without the cases in Ge. It missed 6 of 24 measured levels, and we allowed at most a fifth. With each missed one put at a band edge, it was off by 19% of the gap on average, and a guess of mid-gap by 28%. That leaves out 82 more, which it hadn't settled or hadn't been run for. Of the 17 in hosts other than Ge it missed 3, and was off by 14%, against that guess's 25%."}, "notes": ["Where Cu has a partly filled d or f shell, its levels are less sure, since its starting structures and spins come from semilocal functionals, and a hybrid too can misplace such a shell.", "Only its likeliest places were calculated, so a lower one may have been missed. Only the nearest neighbours are listed, so longer bonds may be left out.", "A shallow level's depth isn't the hybrid's own, since the model takes its mass and permittivity from the study in r²SCAN.", "The remaining notes are on the crystal's structure and ground state.", "The gap in r²SCAN is typically 20 to 30% too narrow, by our tests."], "values": {"host_band_gap_eV": 2.46, "stable_charges": [1, 0], "transition_levels": [{"charges": "+1/0", "above_valence_band_eV": 2.41, "below_conduction_band_eV": 0.04, "kind": "shallow donor"}]}, "structure": {"cell": {"a": 4.356}, "sites": [["Si", "4a", 0, 0, 0], ["C", "4c", 0.25, 0.25, 0.25]], "relaxed_in": "r²SCAN", "starting_structure": "a measured one from the Crystallography Open Database"}, "ground_state": {"method": "r²SCAN", "program": "our DFT code", "energy_above_hull_meV_per_atom": 0, "magnetic_order": "none"}, "notes_on_the_results": {"notes": ["Charges from +3 to −1 were calculated, in a supercell of 72 atoms whose images lie 9.7 Å apart. There, at one mean-value k-point, away from Γ, VASP relaxed 16 defect structures with PBEsol, and then, with r²SCAN, the best at each charge that the defect held. A relaxation stops, often at its first step in the second functional, once it is predicted to gain under 4 meV more in the first or 8 meV in the second, and that gain is counted. One that runs out of steps may have up to 50 meV left. The size correction (after Kumagai and Oba) uses a static permittivity of 9.8.", "VASP then relaxed the perfect cell and four of the defect's structures in DD-RSH-CAM, on the same lattice. The perfect cell's atoms hardly moved. The valence-band top is the perfect cell's highest level, moved by r²SCAN's step from its k-point to the true top, and the gap of 2.5 eV is DD-RSH-CAM's by our DFT code. DD-RSH-CAM's share of exact exchange falls from 100% at short range to 15% at long range, which is the inverse of the crystal's electronic permittivity, and is half way between at 0.3 Å.", "With r²SCAN, VASP also relaxed the states that are stable or nearly so in a larger supercell, of 144 atoms whose images lie 12.7 Å apart, and corrected them likewise. That changed their energies by −0.03 eV at +1. DD-RSH-CAM wasn't run in that cell, and its energies at those charges are given the same changes.", "As the Fermi level rises through the gap, the defect's charge goes from +1 to 0. (+1/0) is shallow: no deeper state of its electron was found, and a hydrogen-like model with a calculated band mass of 0.29 free-electron masses binds it by roughly 0.042 eV. No negative state was found to be stable in the gap.", "Counting from the valence-band top, the study from r²SCAN's energies, in HSE06's gap of 2.2 eV, has (+1/0) shallow, about 0.042 eV from the conduction-band bottom by a hydrogen-like model.", "At a charge of +1, it has 4 C at 1.97 Å and 6 Si at 2.29 Å.", "In DD-RSH-CAM some of the charge is in a band at a charge of +3 and 0, so those are left out.", "The defect's own relaxation in DD-RSH-CAM gained 0.07 eV at +2 and 0.00 eV at +1.", "These further numbers aren't settled. A state at a charge of 0 isn't counted, since some of the charge is in a band. If it is counted, then by DD-RSH-CAM's own states, at +3, +2, +1 and 0, (+1/0) lies 0.29 eV inside the conduction band. The energy of so spread an electron depends on the cell. At its one k-point, the perfect crystal's lowest empty level lies 0.79 eV above the conduction-band bottom, and the electron gains up to 0.31 eV by exchange with itself.", "The functionals r²SCAN, HSE06 and DD-RSH-CAM agree that this defect can turn positive (a donor level), and that it is stable at a charge of +1 and 0. A level counts here however deep it is, and needn't dope the crystal. The one level that can be compared is (+1/0): r²SCAN, HSE06 and DD-RSH-CAM make it shallow by the same hydrogen-like model, and differ by under 1% of the gap. These results aren't independent: each hybrid starts from r²SCAN's structures and spins and tries no other charge, and r²SCAN takes HSE06's band edges.", "Across a series of dopants between the atoms in this crystal, r²SCAN, HSE06 and DD-RSH-CAM agree on the trend of the levels that all three give as values. Among 9 dopants, 35 pairs of those levels have the same charges and lie at least 5% of the gap apart in some functional, and all three put 35 of these pairs in the same order. That leaves out any level that one of them doesn't settle, on which they may agree less. On whether a dopant can turn positive, negative, both or neither anywhere in the gap, they agree for 9 of the 9 whose stable charges all three give."]}, "run_times": {"this_property": ["Our DFT code, r²SCAN DFPT permittivity and Born charges with their ground state (2 atoms, 432 k-points, further k-points of its own for the field's response): 5 s on 4 vCPUs (Intel Xeon Platinum 8488C).", "Our DFT code, RPA@r²SCAN dielectric matrix at one q-point with its ground state (2 atoms, 16 k-points, 186 empty bands, 150 eV screening cutoff): 2 s on 4 vCPUs (Intel Xeon).", "Our DFT code, DD-RSH-CAM single point (2 atoms, 432 k-points): 3 s on 16 vCPUs (AMD EPYC).", "Our DFT code, DD-RSH-CAM's screened stand-in single point with band energies (2 atoms, 432 k-points, bands at 1 k-point): 5 s on 16 vCPUs (AMD EPYC).", "Our DFT code, r²SCAN single point (2 atoms, 432 k-points): 3 s on 4 vCPUs (AMD EPYC).", "Our DFT code, HSE06 single point with band energies (2 atoms, 432 k-points, bands at 1 k-point): 4 s on 16 vCPUs (AMD EPYC).", "Our DFT code, r²SCAN single point with band energies (2 atoms, 10×10×10 k-mesh, bands at 4 k-points): 3 s on 4 vCPUs (AMD EPYC).", "Our DFT code, r²SCAN DFPT Γ-point phonons, permittivity and Born charges with their ground state (2 atoms, 432 k-points, further k-points of its own for the field's response): 5 s on 4 vCPUs (AMD EPYC).", "pydefect, finite-size charge corrections, 22 runs: 2 to 3 s each on 4 vCPUs (AMD EPYC), summing to 48 s.", "Its runs, timed or not, include those on the perfect crystal, and the semilocal search for the defect's structures."]}}